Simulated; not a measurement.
{"formula": "Sr2Ru5Ga9", "space_group": "I4/mmm", "property": "optical response and colour of a metal", "method": {"name": "r²SCAN", "program": "dft", "known_error": "In our tests on 21 metals, its reflectance near 633 nm missed the measured one by 4 percentage points in the median, but by 19 to 28 in copper, TiN and AuAl₂, and in an earlier test by 38 in VN."}, "notes": ["The spectrum is that of independent particles, without local fields or spin–orbit coupling. The free electrons' damping isn't calculated, but taken as 0.1 eV. The transitions between bands are smeared by 0.1 eV, and their lifetimes, which would smooth peaks and dips, are left out.", "A reflectance is a flat surface's at normal incidence, and the colour is that of its mirror reflection in daylight. They and ε are means over polarisations. The film is free-standing and has that mean ε, and the sunlight is AM1.5G. The sphere is far smaller than the wavelength, and a value for a range is a mean over photon energy.", "The lowest plasmon is taken as the first energy at which ε₁ rises through zero with an ε₂ under 2, or under 5 if that zero is sharp. The strongest peak of energy loss can lie far higher. Over 8 eV ε₁ often grazes zero, so the plasmon can be many eV wide, and another zero could have counted. Its energy hasn't been tested against measurement."], "values": {"unscreened_plasma_energy_of_free_electrons_eV": 2.07, "polarisation_of_plasmon_and_onset": "none, as they are those of the mean ε", "lowest_plasmon_eV": 15.57, "interband_onset_eV": null, "reflectance_percent": {"450 nm": 43, "550 nm": 53, "633 nm": 50, "650 nm": 50}, "permittivity_at_633_nm": {"ε1": 7.5, "ε2": 21}, "interband_ε2": {"0.5 eV": 30, "0.75 eV": 29, "1 eV": 23, "1.25 eV": 22, "1.5 eV": 24, "2 eV": 21, "3 eV": 13, "5 eV": 10}, "colour_CIELAB": {"L*": 77, "a*": -3, "b*": 9, "C*": 9}, "sunlight_absorbed_by_an_opaque_piece_percent": 50, "daylight_through_a_10_nm_film_percent": 23, "width_of_hyperbolic_range_eV": 0.0, "absorption_of_a_small_sphere_in_water_um2_per_um3": {"400 to 700 nm": 14, "700 to 1350 nm": 4.2}, "mean_interband_ε2_from_800_to_2500_nm": 25}, "structure": {"cell": {"a": 6.226, "c": 13.618}, "sites": [["Sr", "4c", 0, 0.5, 0], ["Ru", "2a", 0, 0, 0], ["Ru", "4d", 0, 0.5, 0.25], ["Ru", "4e", 0, 0, 0.3221], ["Ga", "2b", 0, 0, 0.5], ["Ga", "16m", 0.2073, 0.2073, 0.1532]], "relaxed_in": "r²SCAN", "starting_structure": "a calculated one, made by putting other elements into a structure from the Materials Project or the Crystallography Open Database and relaxing it with the learned potential PET-OMat"}, "ground_state": {"method": "r²SCAN", "program": "dft", "energy_above_hull_meV_per_atom": 50, "magnetic_order": "none"}, "notes_on_the_results": {"notes": ["The free electrons' plasma energy is 2.07 eV (2.1 across c and 2.0 along c). The mean ε₁ first rises through zero at 0.30 eV, but with an ε₂ of 56 that is too damped to count as a plasmon. The lowest zero that is sharp, or has little loss, is the plasmon at 15.57 eV.", "The mean ε₂ of the transitions between bands is already over 1 at 0.3 eV, the lowest energy that is looked at, so no onset is given. A clear window, in which it stays under 1 just above the plasmon, is looked for only where the plasmon lies under 5 eV.", "At 633 nm, depending on the polarisation, it reflects 47% across c and 56% along c, a contrast of 9 points.", "The absorption of a small sphere of it in water has no strong, clear peak between 0.5 and 5 eV, but rises to 44 μm² per μm³ by 5 eV. The sphere's plasmon needs ε₁ near −3.5 and a small ε₂.", "From 4.23 eV to 5.22 eV, ε₁ is negative for one polarisation and positive for another, and that is the widest of several such stretches. But to count as hyperbolic it has to be larger in size than ε₂ in both, and no such range is 0.05 eV wide. Within that stretch it comes nearest at 4.71 eV, where ε is 2.1 + 9.6i across c and −1.7 + 8.0i along c."]}, "run_times": {"this_property": ["r²SCAN single point with independent-particle optics (16 atoms, 245 k-points, 223 bands, k·p interpolation between the k-points): 5.0 min on 4 vCPUs (Intel Xeon)."]}}